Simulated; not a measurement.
{"reaction": "HfCp2(OtBu)2 → HfCp2(OtBu) + OtBu", "what": "Loss of OtBu from bis(tert-butoxo)bis(cyclopentadienyl)hafnium as a radical, in the gas", "ligands": {"Cp": "cyclopentadienyl", "OtBu": "tert-butoxo"}, "about": "Each species is calculated as one uncharged molecule in vacuum, in its lowest form found, whatever its form in a real solid, liquid or vapour. Molecules are chosen to fill series, and some have never been made.", "series": ["Loss of OtBu from MCp2(OtBu)2 as a radical, in the gas", "Loss of X from HfCp2X2 as a radical, in the gas", "Loss of OtBu from Hf(OtBu)ₙCp₄₋ₙ as a radical, in the gas"], "method": {"program": "The DFT code, in Gaussian basis sets, with all electrons and scalar relativity (X2C).", "structures": "Shapes, conformers and spins were searched with the learned potential OrbMol-v2. The lowest few of each spin were then relaxed in PBE0-D3(BJ), which also gave the harmonic vibrations. That used x2c-TZVPPall on C and H, and the energies' basis on other atoms.", "energies": "Single points on those structures, each with a search for lower electronic states, in x2c-TZVPPall (quadruple zeta from K on) with added diffuse functions, and with no counterpoise correction. Open shells are unrestricted, and so is a singlet where that lowers it. Each species has the spin that is lowest in ωB97M-V, which is the main method. ωB97M(2) is a double hybrid. Its second-order term can fail badly for a partly filled d shell, above all in the first row.", "thermal_terms": "An ideal gas at 1 bar, of rigid rotors with PBE0-D3(BJ)'s unscaled harmonic vibrations. The entropy of modes under about 100 cm⁻¹ is damped by Grimme's formula. Only one conformer counts, so entropies and free energies of floppy molecules are rough. All the methods share these terms, and the spin–orbit shift.", "charges_and_bond_orders": "Intrinsic charges and spin populations come from the DFT code's own form of intrinsic atomic orbitals, and bond orders are Wiberg–Mayer indices in similar orbitals.", "spin_orbit_coupling": "Its shift is that of self-consistent two-component PBE0, in a triple-zeta basis with spin–orbit core potentials on heavy atoms. A light degenerate radical has its first-order lowering instead, and a free F, Cl or Br atom has its hydride's shift plus that lowering (an atom's from the DFT code's built-in PBE atom)."}, "check_against_measurements": "This reaction counts as unchecked, as the check had too few cases like it. On 30 measured transition metals' bond enthalpies (nearly all to F, Cl or methyl, and none of them to Zr or Hf), ωB97M-V is off by a mean of 18 kJ/mol (4.8%), and passes the marks that were set beforehand.", "check_of_the_search": "Of 139 random reactions that were searched again, with 2.5 times the effort and other random starts, 0 of 263 species and 2 of 32 saddles came out over 4 kJ/mol lower. The largest fall in a barrier was 41 kJ/mol (13%). The reaction enthalpies moved by a mean of 0.1 kJ/mol (0.04%). That leaves out 1 whose repeat hadn't ended.", "products_less_reactants": {"enthalpy_at_298_K_kJ_per_mol": {"ωB97M-V": 424.5, "PBE0-D3(BJ)": 401.8, "r²SCAN-D4": 399.7, "ωB97M(2)": 427.8}, "agreement": "The 4 values agree on its sign. They span 28 kJ/mol, or 7% of ωB97M-V's.", "its_parts_kJ_per_mol": {"ωB97M-V electronic energy": 434.7, "spin–orbit shift": -0.8, "PBE0-D3(BJ) zero-point energy": -9.6, "heating to 298 K": 0.1}, "PBE0-D3(BJ)_entropy_at_298_K_J_per_mol_K": 205, "ωB97M-V_Gibbs_energy_at_1_bar_kJ_per_mol": {"298 K": 363, "500 K": 320, "700 K": 276}, "D3(BJ)_dispersion's_part_of_PBE0's_value_kJ_per_mol": 30.5}, "the_broken_bond_in_PBE0-D3(BJ)": {"ligand": "OtBu", "distances_Å": {"Hf–O": 1.927}, "bond_order": 0.98, "relaxed_force_constant_N_per_m": 338, "ligand's_intrinsic_charge_e": -0.35, "ligand's_Bader_charge_e": -0.66, "electronic_energy_to_part_the_unrelaxed_fragments_kJ_per_mol": 469, "their_relaxation_afterwards_kJ_per_mol": {"the rest": -52, "the ligand": -5}}, "ceilings_on_the_rate": {"method": "A rough ceiling, as no path was searched: the equilibrium constant, times the rate at which the two products would rejoin if every collision of hard spheres 5 Å across did so, and at most kT/h. A barrier to rejoining, a change of spin or the need to line up makes the real rate lower, perhaps by powers of ten. It's the forward rate alone, in the high-pressure limit, so a small molecule at a reactor's pressure can be far slower, and a surface far faster. The rates aren't checked against measurements, and an error of 10 kJ/mol changes one 8-fold at 300 °C. The methods share their entropies, whose error can be tenfold too, and isn't in the spread.", "200 °C": {"log10_of_the_rate_per_s": {"ωB97M-V": -26.3, "PBE0-D3(BJ)": -23.7, "r²SCAN-D4": -23.5, "ωB97M(2)": -26.6}, "spread_across_methods_in_powers_of_ten": 3.1, "in_ωB97M-V": {"set_by": "the products' parting", "ΔH_kJ_per_mol": 423, "log10_of_the_prefactor_of_exp(−ΔH/RT)_per_s": 20.4}}, "300 °C": {"log10_of_the_rate_per_s": {"ωB97M-V": -18.0, "PBE0-D3(BJ)": -16.0, "r²SCAN-D4": -15.8, "ωB97M(2)": -18.3}, "spread_across_methods_in_powers_of_ten": 2.6, "in_ωB97M-V": {"set_by": "the products' parting", "ΔH_kJ_per_mol": 422, "log10_of_the_prefactor_of_exp(−ΔH/RT)_per_s": 20.4}}, "400 °C": {"log10_of_the_rate_per_s": {"ωB97M-V": -12.3, "PBE0-D3(BJ)": -10.5, "r²SCAN-D4": -10.4, "ωB97M(2)": -12.5}, "spread_across_methods_in_powers_of_ten": 2.2, "in_ωB97M-V": {"set_by": "the products' parting", "ΔH_kJ_per_mol": 420, "log10_of_the_prefactor_of_exp(−ΔH/RT)_per_s": 20.3}}}, "species": [{"species": "HfCp2(OtBu)2", "name": "bis(tert-butoxo)bis(cyclopentadienyl)hafnium", "formula": "C18H28HfO2", "spin": "singlet", "starts_relaxed": {"by the learned potential": 48, "by DFT, until clearly higher": 2}, "in_PBE0-D3(BJ)": {"bonds_to_the_centre": [{"ligand": "Cp", "count": 2, "binds": "by 5 of its 5 possible donor atoms", "distances_Å": {"Hf–C": [2.55, 2.551, 2.556, 2.557, 2.57]}, "sum_of_those_bonds'_orders": 1.06, "ligand's_intrinsic_charge_e": -0.36}, {"ligand": "OtBu", "count": 2, "distances_Å": {"Hf–O": 1.927}, "bond_order": 0.98, "relaxed_force_constant_N_per_m": 338, "ligand's_intrinsic_charge_e": -0.35}], "angles_degrees": {"Cp–Hf–Cp": [126], "Cp–Hf–O": [107], "O–Hf–O": [100]}, "centre's_charge_e": {"intrinsic": 1.42, "Bader": 2.46}, "dipole_moment_D": 0.29, "highest_filled_level_eV": -6.07, "orbital_gap_eV": 5.79, "zero_point_energy_kJ_per_mol": 1101.0, "entropy_at_298_K_J_per_mol_K": 687, "strongest_harmonic_infrared_bands_[cm⁻¹,km/mol]": [[811, 277], [1071, 333], [1233, 409], [1258, 397], [3132, 283]], "atoms_Å": "Hf 0.000 0.000 0.000; C -1.289 0.442 -2.162; C -1.978 1.137 -1.140; C -1.150 2.177 -0.690; C 0.063 2.119 -1.417; C -0.042 1.060 -2.340; H -1.648 -0.425 -2.693; H -2.959 0.895 -0.760; H -1.392 2.891 0.081; H 0.907 2.782 -1.304; H 0.727 0.742 -3.025; C -0.417 1.167 2.226; C -0.183 -0.182 2.551; C 1.150 -0.488 2.227; C 1.757 0.688 1.729; C 0.794 1.709 1.730; H -1.347 1.698 2.356; H -0.918 -0.879 2.920; H 1.619 -1.455 2.316; H 2.774 0.778 1.382; H 0.949 2.726 1.406; C -2.024 -3.356 1.393; C -1.938 -2.673 0.033; C -3.336 -2.322 -0.465; C -1.232 -3.583 -0.966; O -1.195 -1.503 0.170; H -1.022 -3.572 1.767; H -2.528 -2.705 2.111; H -2.581 -4.293 1.331; H -3.954 -3.216 -0.565; H -3.823 -1.643 0.238; H -3.282 -1.831 -1.437; H -0.226 -3.813 -0.613; H -1.147 -3.085 -1.934; H -1.778 -4.519 -1.103; C 2.356 -2.225 -2.570; C 2.693 -1.384 -1.344; C 3.371 -2.248 -0.286; C 3.603 -0.225 -1.736; O 1.506 -0.876 -0.819; H 1.685 -3.039 -2.291; H 3.256 -2.652 -3.016; H 1.854 -1.613 -3.321; H 4.293 -2.692 -0.669; H 2.701 -3.053 0.022; H 3.617 -1.650 0.593; H 3.117 0.403 -2.485; H 3.826 0.393 -0.865; H 4.546 -0.587 -2.152"}}, {"species": "HfCp2(OtBu)", "name": "(tert-butoxo)bis(cyclopentadienyl)hafnium", "formula": "C14H19HfO", "spin": "doublet", "⟨S²⟩_in_ωB97M-V": 0.752, "starts_relaxed": {"by the learned potential": 32, "by DFT, until clearly higher": 1}, "in_PBE0-D3(BJ)": {"bonds_to_the_centre": [{"ligand": "Cp", "count": 1, "binds": "by 5 of its 5 possible donor atoms", "distances_Å": {"Hf–C": [2.463, 2.477, 2.496, 2.517, 2.52]}, "sum_of_those_bonds'_orders": 1.25, "ligand's_intrinsic_charge_e": -0.36}, {"ligand": "Cp", "count": 1, "binds": "by 5 of its 5 possible donor atoms", "distances_Å": {"Hf–C": [2.464, 2.494, 2.499, 2.499, 2.512]}, "sum_of_those_bonds'_orders": 1.25, "ligand's_intrinsic_charge_e": -0.36}, {"ligand": "OtBu", "count": 1, "distances_Å": {"Hf–O": 1.919}, "bond_order": 1.04, "relaxed_force_constant_N_per_m": 372, "ligand's_intrinsic_charge_e": -0.33}], "angles_degrees": {"Cp–Hf–Cp": [132], "Cp–Hf–O": [113, 114]}, "centre's_charge_e": {"intrinsic": 1.05, "Bader": 1.92}, "centre's_intrinsic_spin_population": 0.93, "dipole_moment_D": 0.28, "highest_filled_level_eV": -3.94, "orbital_gap_eV": 3.0, "zero_point_energy_kJ_per_mol": 770.3, "entropy_at_298_K_J_per_mol_K": 569, "strongest_harmonic_infrared_bands_[cm⁻¹,km/mol]": [[793, 113], [813, 107], [1081, 235], [1244, 366], [3133, 86]], "atoms_Å": "Hf 0.000 0.000 0.000; C -1.552 0.199 -1.945; C -0.429 0.992 -2.277; C -0.378 2.072 -1.378; C -1.448 1.939 -0.460; C -2.191 0.793 -0.841; H -1.862 -0.701 -2.453; H 0.264 0.798 -3.082; H 0.369 2.850 -1.364; H -1.701 2.631 0.328; H -3.059 0.406 -0.331; C 2.321 -0.695 -0.450; C 2.346 0.722 -0.443; C 2.037 1.165 0.859; C 1.871 0.022 1.676; C 2.056 -1.117 0.877; H 2.551 -1.333 -1.288; H 2.536 1.352 -1.298; H 1.970 2.191 1.185; H 1.617 0.028 2.725; H 1.954 -2.140 1.203; C -1.045 -2.247 3.152; C -1.608 -2.316 1.738; C -1.310 -3.673 1.113; C -3.111 -2.060 1.754; O -0.996 -1.329 0.963; H -1.506 -2.998 3.798; H 0.033 -2.419 3.138; H -1.231 -1.260 3.581; H -1.688 -3.705 0.090; H -1.775 -4.480 1.683; H -0.232 -3.845 1.085; H -3.508 -2.095 0.737; H -3.318 -1.073 2.172; H -3.633 -2.807 2.354"}}, {"species": "OtBu", "name": "tert-butoxyl radical", "formula": "C4H9O", "smiles": "CC(C)(C)[O]", "spin": "doublet", "⟨S²⟩_in_ωB97M-V": 0.754}], "run_times": ["search over shapes, conformers and spins, with the learned potential OrbMol-v2, 3 runs (14 to 49 atoms): 17 to 1,051 s each on 4 vCPUs (AMD EPYC, Intel Xeon).", "PBE0-D3(BJ) relaxations and vibrations, in the DFT code (49 atoms): 1,180 s on 32 vCPUs (AMD EPYC).", "single points in four functionals, with PBE0's charges and bond orders, in the DFT code (49 atoms): 411 s on 32 vCPUs (AMD EPYC).", "PBE0-D3(BJ) relaxations and vibrations, in the DFT code (35 atoms): 1,362 s on 16 vCPUs (AMD EPYC).", "single points in four functionals, with PBE0's charges and bond orders, in the DFT code (35 atoms): 513 s on 16 vCPUs (AMD EPYC).", "PBE0-D3(BJ) relaxations and vibrations, in the DFT code (14 atoms): 50 s on 4 vCPUs (AMD EPYC).", "single points in four functionals, with PBE0's charges and bond orders, in the DFT code (14 atoms): 85 s on 4 vCPUs (AMD EPYC).", "PBE0 single points without and with spin–orbit coupling, in the DFT code, 2 runs (35 to 49 atoms): 82 to 333 s each on 16 vCPUs (AMD EPYC).", "PBE0 single points without and with spin–orbit coupling, in the DFT code (14 atoms): 50 s on 4 vCPUs (AMD EPYC).", "PBE0-D3(BJ) single points of the two unrelaxed fragments, in the DFT code (35 atoms): 50 s on 16 vCPUs (AMD EPYC)."]}